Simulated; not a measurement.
{"formula": "Pd7InP2Te2", "space_group": "I4/mmm", "property": "optical response and colour of a metal", "method": {"name": "r²SCAN", "program": "dft", "known_error": "In our tests on 21 metals, its reflectance near 633 nm missed the measured one by 4 percentage points in the median, but by 19 to 28 in copper, TiN and AuAl₂, and in an earlier test by 38 in VN."}, "notes": ["The spectrum is that of independent particles, without local fields or spin–orbit coupling. The free electrons' damping isn't calculated, but taken as 0.1 eV. The transitions between bands are smeared by 0.1 eV, and their lifetimes, which would smooth peaks and dips, are left out.", "A reflectance is a flat surface's at normal incidence, and the colour is that of its mirror reflection in daylight. They and ε are means over polarisations. The film is free-standing and has that mean ε, and the sunlight is AM1.5G. The sphere is far smaller than the wavelength, and a value for a range is a mean over photon energy.", "The lowest plasmon is taken as the first energy at which ε₁ rises through zero with an ε₂ under 2, or under 5 if that zero is sharp. The strongest peak of energy loss can lie far higher. Over 8 eV ε₁ often grazes zero, so the plasmon can be many eV wide, and another zero could have counted. Its energy hasn't been tested against measurement."], "values": {"unscreened_plasma_energy_of_free_electrons_eV": 4.82, "least_unscreened_plasma_energy_over_polarisations_eV": 1.76, "polarisation_of_plasmon_and_onset": "across c", "lowest_plasmon_eV": 15.39, "interband_onset_eV": null, "reflectance_percent": {"450 nm": 64, "550 nm": 69, "633 nm": 70, "650 nm": 70}, "permittivity_at_633_nm": {"ε1": -15, "ε2": 25}, "interband_ε2": {"0.5 eV": 30, "0.75 eV": 36, "1 eV": 46, "1.25 eV": 43, "1.5 eV": 43, "2 eV": 23, "3 eV": 8.4, "5 eV": 4.6}, "plasmonic_quality_−ε1/ε2_at_633_nm": 0.58, "colour_CIELAB": {"L*": 86, "a*": -2, "b*": 4, "C*": 5}, "sunlight_absorbed_by_an_opaque_piece_percent": 32, "daylight_through_a_10_nm_film_percent": 21, "width_of_hyperbolic_range_eV": 0.3, "absorption_of_a_small_sphere_in_water_um2_per_um3": {"400 to 700 nm": 17, "700 to 1350 nm": 2.9}, "mean_interband_ε2_from_800_to_2500_nm": 40}, "structure": {"cell": {"a": 3.937, "c": 28.7}, "sites": [["Pd", "2a", 0, 0, 0], ["Pd", "4e", 0, 0, 0.198], ["Pd", "8g", 0, 0.5, 0.0738], ["In", "2b", 0, 0, 0.5], ["P", "4e", 0, 0, 0.1176], ["Te", "4e", 0, 0, 0.2929]], "relaxed_in": "r²SCAN", "starting_structure": "a calculated one from the Alexandria database"}, "ground_state": {"method": "r²SCAN", "program": "dft", "energy_above_hull_meV_per_atom": 49, "magnetic_order": "none"}, "notes_on_the_results": {"notes": ["The free electrons' plasma energy is 4.82 eV (5.8 across c and 1.8 along c). The plasmon is given for light polarised across c, where the crystal conducts best. That polarisation's ε₁ first rises through zero at 6.43 eV, but with an ε₂ of 3.1 that is too damped to count as a plasmon. With such a loss a zero counts only if its width is under a fifth of its energy, and this one's width is 3.02 eV. The lowest zero that is sharp, or has little loss, is the plasmon at 15.39 eV.", "Up to 8 eV, the mean ε₂ of the transitions between bands has local peaks of 46 at 1.0 eV and 4.8 at 6.2 eV. For light polarised across c, the ε₂ of the transitions between bands is already over 1 at 0.3 eV, the lowest energy that is looked at, so no onset is given. A clear window, in which it stays under 1 just above the plasmon, is looked for only where the plasmon lies under 5 eV.", "At 633 nm, depending on the polarisation, it reflects 71% across c and 67% along c, a contrast of 4 points.", "The absorption of a small sphere of it in water has no strong, clear peak between 0.5 and 5 eV, but rises to 91 μm² per μm³ by 5 eV. The sphere's plasmon needs ε₁ near −3.5 and a small ε₂.", "From 0.33 eV to 0.63 eV the crystal is hyperbolic: ε₁ is negative for one polarisation and positive for another, and in both larger in size than ε₂. The loss matters least at 0.40 eV, where ε is −156 + 93i across c and 32 + 19i along c. Its lower end is set by the positive ε₁, and just beyond it ε is 22 + 22i along c. Its upper end is set by the negative ε₁, and just beyond it ε is −41 + 42i across c."]}, "run_times": {"this_property": ["r²SCAN single point with independent-particle optics (12 atoms, 256 k-points, 128-point k-mesh for the optics, 194 bands, k·p interpolation between the k-points): 3.5 min on 4 vCPUs (Intel Xeon)."]}}